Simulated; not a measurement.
{"formula": "VAl8", "space_group": "I4/mmm", "property": "optical response and colour of a metal", "method": {"name": "r²SCAN", "program": "dft", "known_error": "In our tests on 21 metals, its reflectance near 633 nm missed the measured one by 4 percentage points in the median, but by 19 to 28 in copper, TiN and AuAl₂, and in an earlier test by 38 in VN."}, "notes": ["The spectrum is that of independent particles, without local fields or spin–orbit coupling. The free electrons' damping isn't calculated, but taken as 0.1 eV. The transitions between bands are smeared by 0.1 eV, and their lifetimes, which would smooth peaks and dips, are left out.", "A reflectance is a flat surface's at normal incidence, and the colour is that of its mirror reflection in daylight. They and ε are means over polarisations. The film is free-standing and has that mean ε, and the sunlight is AM1.5G. The sphere is far smaller than the wavelength, and a value for a range is a mean over photon energy.", "These are the figures of the magnetic order that is given, and can change much with that order. The plasma energy and colour can be far off if the moments are false. Its magnetic order, with its orbitals, has less symmetry than the structure, and so adds to any difference between polarisations. Domains, or warmth, would average that part out.", "The lowest plasmon is taken as the first energy at which ε₁ rises through zero with an ε₂ under 2, or under 5 if that zero is sharp. The strongest peak of energy loss can lie far higher. Over 8 eV ε₁ often grazes zero, so the plasmon can be many eV wide, and another zero could have counted. Its energy hasn't been tested against measurement.", "The remaining notes are on the crystal's structure and ground state.", "r²SCAN can give a metal moments that are too large, or that the real one lacks, and can choose the wrong order."], "caution": "The crystal's structure or ground state is in some doubt; see the notes after the results.", "structure": {"cell": {"a": 8.575, "c": 3.837}, "sites": [["V", "2a", 0, 0, 0], ["Al", "8h", 0.3381, 0.3381, 0], ["Al", "8i", 0.3275, 0, 0]], "relaxed_in": "r²SCAN", "starting_structure": "a calculated one from the Open Quantum Materials Database"}, "values": {"unscreened_plasma_energy_of_free_electrons_eV": 3.7, "polarisation_of_plasmon_and_onset": "across c", "lowest_plasmon_eV": 16.48, "interband_onset_eV": null, "reflectance_percent": {"450 nm": 74, "550 nm": 72, "633 nm": 74, "650 nm": 74}, "permittivity_at_633_nm": {"ε1": -21, "ε2": 43}, "interband_ε2": {"0.5 eV": 184, "0.75 eV": 124, "1 eV": 89, "1.25 eV": 67, "1.5 eV": 58, "2 eV": 41, "3 eV": 21, "5 eV": 5.5}, "plasmonic_quality_−ε1/ε2_at_633_nm": 0.48, "colour_CIELAB": {"L*": 88, "a*": 0, "b*": -1, "C*": 1}, "sunlight_absorbed_by_an_opaque_piece_percent": 25, "daylight_through_a_10_nm_film_percent": 9, "width_of_hyperbolic_range_eV": null, "absorption_of_a_small_sphere_in_water_um2_per_um3": {"400 to 700 nm": 6.8, "700 to 1350 nm": 2.1}, "mean_interband_ε2_from_800_to_2500_nm": 97}, "ground_state": {"method": "r²SCAN", "program": "dft", "energy_above_hull_meV_per_atom": 91, "magnetic_order": "antiferromagnetic"}, "notes_on_the_results": {"notes": ["The free electrons' plasma energy is 3.70 eV (3.8 across c and 3.5 along c). The plasmon is given for light polarised across c, where the crystal conducts best. With the transitions between bands, the lowest plasmon lies at 16.48 eV, where that polarisation's ε₁ rises through zero and ε₂, with the free electrons' part, is 0.09.", "For light polarised across c, the ε₂ of the transitions between bands is already over 1 at 0.3 eV, the lowest energy that is looked at, so no onset is given. A clear window, in which it stays under 1 just above the plasmon, is looked for only where the plasmon lies under 5 eV.", "At 633 nm, depending on the polarisation, it reflects 75% across c and 71% along c, a contrast of 4 points.", "The absorption of a small sphere of it in water has no strong, clear peak between 0.5 and 5 eV, but rises to 40 μm² per μm³ by 5 eV. The sphere's plasmon needs ε₁ near −3.5 and a small ε₂.", "Between 0.3 and 8 eV, ε₁ has opposite signs for two polarisations over no range that is 0.05 eV wide, so it isn't hyperbolic.", "The order of its spins splits polarisations that the structure makes alike, so its contrast between polarisations and any hyperbolic range may owe something to that order, and aren't given as values.", "The remaining notes are on the crystal's structure and ground state.", "In its magnetic order, a distortion strains the crystal by up to 1.5% and shifts atoms by up to 0.03 Å, which is averaged out in the structure that is given."]}, "run_times": {"this_property": ["r²SCAN single point with independent-particle optics (18 atoms, 324 k-points, 134 bands, k·p interpolation between the k-points, spin-polarised): 98 s on 16 vCPUs (AMD EPYC)."]}}